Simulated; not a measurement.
{"formula": "Sr5Ga3", "space_group": "I4/mcm", "property": "plasma frequency and Fermi velocity", "method": {"name": "r²SCAN", "program": "The DFT code and BoltzTraP2 26.3.1", "known_error": "In our tests on 28 metals, its plasma frequencies missed the measured ones by 13% in the median and were mostly too high, most of all in the magnets Fe and FeSn, at 1.7 and 2.6 times the measured."}, "notes": ["BoltzTraP2 interpolated the bands from 278 irreducible k-points. The sums over the Fermi surface are at 300 K, without spin–orbit coupling. The plasma frequency is Drude's, unscreened. All electrons are taken to have one mean free path λ, which isn't calculated. Correlations that make electrons heavier are left out.", "These are the figures of the magnetic order that is given, and can change much with that order."], "caution": "The crystal's structure or ground state is in some doubt; see the notes after the results.", "structure": {"cell": {"a": 8.34, "c": 16.287}, "sites": [["Sr", "4c", 0, 0, 0], ["Sr", "16l", 0.1795, 0.6795, 0.1441], ["Ga", "4a", 0, 0, 0.25], ["Ga", "8h", 0.3967, 0.8967, 0]], "relaxed_in": "r²SCAN", "starting_structure": "a calculated one, made by putting other elements into a structure from the Materials Project or the Crystallography Open Database and relaxing it with the learned potential PET-OMat"}, "values": {"plasma_frequency_eV": 1.69, "rms_fermi_velocity_1e5_m_per_s": 2.54, "resistivity_times_mean_free_path_1e-16_ohm_m2": 47.6, "lowest_plasma_frequency_eV": 1.39, "highest_plasma_frequency_eV": 1.82, "resistivity_times_mean_free_path_along_best_axis_1e-16_ohm_m2": 42.8, "resistivity_times_mean_free_path_along_worst_axis_1e-16_ohm_m2": 61.5, "spin_polarisation_of_current_percent": 26}, "ground_state": {"method": "r²SCAN", "program": "dft", "energy_above_hull_meV_per_atom": 12, "magnetic_order": "ferromagnetic"}, "notes_on_the_results": {"notes": ["The plasma frequency is 1.82 eV in the ab plane and 1.39 along c, with a root mean square of 1.69.", "The resistivity times λ is 42.8 × 10⁻¹⁶ Ω m² in the ab plane and 61.5 along c, with a harmonic mean of 47.6.", "The mean plasma frequency is 1.34 eV for the majority spin and 1.02 eV for the minority spin, which add in squares. In these sums the two spins have 0.45 and 0.15 states per eV and atom, with root-mean-square velocities of 2.34 and 3.04 × 10⁵ m/s. With one relaxation time, the current's spin polarisation is 26%, in favour of the majority spin.", "The remaining notes are on the crystal's structure and ground state.", "DFT often gives a metal weak moments that the real one lacks, so this one's may not be real."]}, "run_times": {"this_property": ["r²SCAN single point with band energies, 2 runs (16 atoms, 144 k-points, spin-polarised): 43 s (bands at 20 k-points) and 3.0 min (bands at 46 k-points) on 4 vCPUs.", "r²SCAN single point with band energies, 2 runs (16 atoms, 144 k-points, spin-polarised): 4 s (bands at 105 k-points) and 6 s (bands at 320 k-points) on one H100 GPU.", "r²SCAN single point with band energies, 3 runs (16 atoms, 144 k-points, spin-polarised): from 55 s (bands at 278 k-points) to 82 s (bands at 320 k-points) on 16 vCPUs (AMD EPYC), summing to 3.4 min.", "BoltzTraP2, band interpolation and Boltzmann transport, 4 runs (16 atoms): from 4 s (21 bands, 46 irreducible k-points) to 7 s (21 bands, 278 irreducible k-points) on 4 vCPUs (AMD EPYC), summing to 20 s.", "Together these used 71 vCPU-minutes and 10 s of an H100."]}}